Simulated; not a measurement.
{"formula": "Ca3Au3Zn8", "space_group": "Immm", "property": "plasma frequency and Fermi velocity", "method": {"name": "r²SCAN", "program": "The DFT code and BoltzTraP2 26.3.1", "known_error": "In our tests on 28 metals, its plasma frequencies missed the measured ones by 13% in the median and were mostly too high, most of all in the magnets Fe and FeSn, at 1.7 and 2.6 times the measured."}, "notes": ["BoltzTraP2 interpolated the bands from 2349 irreducible k-points. The sums over the Fermi surface are at 300 K, without spin–orbit coupling. The plasma frequency is Drude's, unscreened. All electrons are taken to have one mean free path λ, which isn't calculated. Correlations that make electrons heavier are left out."], "values": {"plasma_frequency_eV": 4.66, "rms_fermi_velocity_1e5_m_per_s": 6.25, "resistivity_times_mean_free_path_1e-16_ohm_m2": 15.4, "lowest_plasma_frequency_eV": 4.27, "highest_plasma_frequency_eV": 5.02, "resistivity_times_mean_free_path_along_best_axis_1e-16_ohm_m2": 13.6, "resistivity_times_mean_free_path_along_worst_axis_1e-16_ohm_m2": 18.0}, "structure": {"cell": {"a": 4.335, "b": 9.239, "c": 13.068}, "sites": [["Ca", "2a", 0, 0, 0], ["Ca", "4i", 0, 0, 0.3211], ["Au", "2d", 0.5, 0, 0.5], ["Au", "4h", 0, 0.2402, 0.5], ["Zn", "8l", 0, 0.2754, 0.1274], ["Zn", "8l", 0, 0.3588, 0.3177]], "relaxed_in": "r²SCAN", "starting_structure": "a calculated one from the Alexandria database"}, "ground_state": {"method": "r²SCAN", "program": "dft", "energy_above_hull_meV_per_atom": 55, "magnetic_order": "none"}, "notes_on_the_results": {"notes": ["The plasma frequency is 5.02 eV along a, 4.66 along c and 4.27 along b, with a root mean square of 4.66. On their own k-mesh, these sums have 0.40 states per eV and atom at the Fermi level.", "The resistivity times λ is 13.6 × 10⁻¹⁶ Ω m² along a, 15.1 along c and 18.0 along b, with a harmonic mean of 15.4."]}, "run_times": {"this_property": ["r²SCAN single point with band energies, 10 runs (14 atoms, 189 k-points): from 13 s (bands at 54 k-points) to 2.2 min (bands at 1,175 k-points) on 16 vCPUs, summing to 9.3 min.", "BoltzTraP2, band interpolation and Boltzmann transport, 5 runs (14 atoms): from 4 s (9 bands, 54 irreducible k-points) to 46 s (9 bands, 2,349 irreducible k-points) on 4 vCPUs (AMD EPYC), summing to 83 s.", "Together these used 2.6 vCPU-hours."]}}